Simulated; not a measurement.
{"formula": "Ti6IrSb", "space_group": "Pm-3", "property": "Mössbauer parameters", "of": {"nucleus": "121Sb"}, "method": {"name": "r²SCAN", "program": "dft", "known_error": "In our tests its isomer shifts missed 16 measured ones by 0.5 mm/s on average, and its quadrupole couplings missed 83 measured ones of various elements, three of them Sb's, by 10% in the median."}, "notes": ["The parameters are for atoms at rest. Velocities are for the γ ray of 37.13 keV. The coupling is eQVzz, for the ground level's tabulated quadrupole moment Q of −543 mb (Stone, IAEA, INDC(NDS)-0833, 2021).", "The hyperfine field rests on the calculated magnetic order, leaves out its orbital and dipolar parts, and isn't given as a value. At Sb in Pd₂MnSb it was 15% too large (Phys. Rev. C 13, OSTI 7362589).", "The isomer shift is against InSb, from the density at the nucleus by a straight line that is fitted to the measured shifts of 16 sites. In our tests that line put InSb itself at +0.47 mm/s, and not at zero. How well it ranks similar crystals hasn't been tested.", "Spin–orbit coupling is left out, which can move the gradients at and beside Ir and Sb. In our tests it moved some heavy elements' by next to nothing, and Bi's in Bi₂Se₃ by over half.", "The gradients are those of the magnetic state, whose order, uneven filling of the orbitals or slight distortion can give a site a gradient or an asymmetry that the structure's symmetry forbids.", "Where the asymmetry is near 1, the signs and Vzz's axis say little."], "caution": "Some of these results are doubtful; see the notes after them.", "structure": {"cell": {"a": 5.097}, "sites": [["Ti", "6f", 0.2369, 0, 0.5], ["Ir", "1a", 0, 0, 0], ["Sb", "1b", 0.5, 0.5, 0.5]], "relaxed_in": "r²SCAN", "starting_structure": "a calculated one, made by putting other elements into a structure from the Materials Project or the Crystallography Open Database and relaxing it with the learned potential PET-OMat"}, "values": {"sites": {"Sb": {"isomer_shift_mm_per_s": 2.6, "quadrupole_coupling_mm_per_s": -0.08, "Vzz_1e21_V_per_m2": 0.177, "asymmetry": 0.82, "Vzz_axis": "along ⟨100⟩", "contact_hyperfine_field_T": null}}}, "ground_state": {"method": "r²SCAN", "program": "dft", "energy_above_hull_meV_per_atom": 16, "magnetic_order": "antiferromagnetic", "kind_of_order_is_decided_in_this_method": false}, "notes_on_the_results": {"notes": ["At Sb, a coarser mesh of k-points changes the quadrupole coupling by 0.01 mm/s.", "At Sb the calculation gives a contact hyperfine field of zero.", "By Löwdin's projections, Sb's valence shell holds 1.50 s and 3.90 p electrons, of which the p orbital along the axis of Vzz holds 1.30 electrons, and the two across it 1.30 each on average. These counts move charge from anions to cations, so they compare only between sites with like neighbours, and to about 0.03 electron. In our tests an imbalance of under 0.2 electron followed the gradient poorly. In a few test crystals an s electron was worth about −19 mm/s of shift, and a p electron +1.", "The structure's symmetry would allow no gradient at Sb, but the magnetic order, or a distortion too slight to be shown, breaks that symmetry.", "The remaining notes are on the crystal's structure and ground state.", "The magnetic order is undecided, since the lowest states are too close to rank with confidence. Only some starts reach its moments, and DFT often gives such a metal moments that the real one lacks, so this one's may not be real."]}, "run_times": {"this_property": ["r²SCAN single point with electric field gradients, 2 runs (16 atoms, spin-polarised): 38 s (320 k-points) and 70 s (700 k-points) on 16 vCPUs (AMD EPYC).", "r²SCAN single point (16 atoms, 432 k-points, spin-polarised): 83 s on 16 vCPUs (AMD EPYC).", "Together these used 51 vCPU-minutes."]}}